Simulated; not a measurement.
{"formula": "NH4Ga(NH3)F4", "space_group": "C2/m", "property": "surface energy and band edges", "of": {"face": "(1 1 -2)", "termination": "F, with H at 0.27 Å beneath it as cut"}, "method": {"name": "r²SCAN+rVV10 on a slab", "program": "dft"}, "notes": ["The cut parts a slightly buckled plane of atoms, and a face that ends in the whole plane can have very different values.", "The slab is bare and stoichiometric. A learned potential (PET-OMat) chose its cut and starting positions, from which r²SCAN+rVV10 relaxed it, with its middle held.", "The remaining notes are on the crystal's structure and ground state.", "The gap in r²SCAN+rVV10 is typically 20 to 30% too narrow, by our tests."], "caution": "Some of these results are doubtful; see the notes after them.", "structure": {"cell": {"a": 10.139, "b": 6.488, "c": 7.386, "beta": 115.85}, "sites": [["Ga", "2a", 0, 0, 0], ["Ga", "2c", 0, 0, 0.5], ["N", "4i", 0.2115, 0, 0.0472], ["N", "4i", 0.376, 0, 0.6507], ["H", "4i", 0.2214, 0, 0.916], ["H", "4i", 0.4045, 0, 0.5351], ["H", "4i", 0.4636, 0, 0.7898], ["H", "8j", 0.1868, 0.3731, 0.3589], ["H", "8j", 0.2353, 0.3741, 0.8701], ["F", "4g", 0, 0.2862, 0], ["F", "4i", 0.0777, 0, 0.3018], ["F", "8j", 0.1355, 0.2061, 0.6455]], "relaxed_in": "r²SCAN+rVV10", "starting_structure": "a calculated one from the Materials Project", "slab": {"atoms": 168, "thickness_A": 19.2, "surface_cell": {"a": 6.02, "b": 11.58, "gamma": 78.4}}}, "values": {"surface_energy_J_per_m2": null, "ionisation_energy_eV": null, "electron_affinity_eV": null}, "ground_state": {"method": "r²SCAN+rVV10", "program": "dft", "energy_above_hull_meV_per_atom": 5, "magnetic_order": "none"}, "notes_on_the_results": {"notes": ["More than 3.5 Å below the face, neighbouring atoms move 1.6 Å against each other as the slab relaxes, so it may no longer be a piece of this crystal. So its figures are unreliable, and none is given as a value.", "The cut breaks 2.9 Ga–F (2.01 Å) bonds per nm², besides 2.9 H–F (1.87 Å) contacts and 11.7 H···F (1.99 to 2.26 Å) hydrogen bonds, for the two new faces together."], "on_the_method": {"known_error": "None applies, since it gives no value."}}, "run_times": {"this_property": ["The learned potential PET-OMat, first guess at the structure, which DFT may not use (28 atoms): 16 s on 4 vCPUs (AMD EPYC).", "The learned potential PET-OMat, screening and relaxations of candidate slabs, 4 runs: from 5.7 min (at most 128 atoms, 1 face) to 16 min (at most 128 atoms, 12 faces) on 16 vCPUs (AMD EPYC), summing to 40 min.", "r²SCAN+rVV10 relaxation in a fixed cell, 5 runs (cell with vacuum): from 20 s (56 atoms, 9 k-points, 7 steps) to 90 s (168 atoms, 6 k-points, 13 steps) on 16 vCPUs (AMD EPYC), summing to 3.5 min.", "r²SCAN+rVV10 single point, 9 runs: from 6 s (28 atoms, 64 k-points) to 49 s (168 atoms, 8 k-points, cell with vacuum) on 16 vCPUs (AMD EPYC), summing to 2.5 min.", "r²SCAN+rVV10 single point with band energies, 2 runs (cell with vacuum): 31 s (84 atoms, 12 k-points, bands at 20 k-points) and 82 s (168 atoms, 8 k-points, bands at 17 k-points) on 16 vCPUs (AMD EPYC).", "r²SCAN+rVV10 single point with band energies, 2 runs (28 atoms, bands at 1 k-point): 8 s (3×3×3 k-mesh) and 9 s (36 k-points) on 4 vCPUs (AMD EPYC).", "HSE06 single point with band energies (28 atoms, 3×3×3 k-mesh, bands at 1 k-point): 10 s on 16 vCPUs (AMD EPYC).", "HSE06 single point (56 atoms, 4 k-points, cell with vacuum): 23 s on 16 vCPUs (AMD EPYC).", "Together these used 13 vCPU-hours.", "These runs were for 3 cuts of its faces together."]}}